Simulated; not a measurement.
{"formula": "CaTe", "space_group": "Pm-3m", "property": "lattice thermal conductivity", "of": {"temperature_K": 300}, "method": {"name": "harmonic phonons by finite displacements in r²SCAN+rVV10", "program": "Our DFT code for the forces and phonopy 4.13 for the interpolation, with our own scripts for the force constants and sums", "known_error": "In our tests of r²SCAN, 11 of 136 crystals with a measured structure had an imaginary mode, and in 7 crystals whose lowest mode was at 20i to 73i cm⁻¹, VASP's lay within 9 cm⁻¹ of it."}, "notes": ["The values leave out spin–orbit coupling.", "The remaining notes are on the crystal's structure and ground state.", "A real form can lie above another if it is made at high pressure or temperature. DFT can also misrank two forms, as r²SCAN puts rutile above anatase, and hcp Co above bcc.", "The ground state's two gaps alone don't show whether spin–orbit coupling has inverted the bands."], "caution": "Some of these results are doubtful; see the notes after them.", "structure": {"cell": {"a": 3.897}, "sites": [["Ca", "1a", 0, 0, 0], ["Te", "1b", 0.5, 0.5, 0.5]], "relaxed_in": "r²SCAN+rVV10", "starting_structure": "a calculated one from the Materials Project"}, "values": {"conductivity_W_per_m_K": null}, "ground_state": {"method": "r²SCAN+rVV10", "program": "our DFT code", "energy_above_hull_meV_per_atom": 348, "magnetic_order": "none"}, "notes_on_the_results": {"notes": ["No conductivity was calculated, since the Boltzmann equation needs every phonon to be real.", "There are imaginary modes at 6 of the 14 wavevectors that were calculated. The lowest calculated mode is 94i cm⁻¹ at M. It has 100% of its kinetic energy on Te. Te moves furthest. So the crystal would distort at 0 K, unless zero-point motion prevents it. Heat can make such a structure stable, which harmonic phonons can't show.", "The remaining notes are on the crystal's structure and ground state.", "The crystal lies 348 meV per atom above another structure of this formula, a measured one (COD 9008608) in space group Fm-3m.", "In r²SCAN+rVV10, a gap as narrow as this crystal's is often half the real one, or less."]}, "run_times": {"this_property": ["Our DFT code, r²SCAN+rVV10 single point, 3 runs (2 atoms, 1,024 k-points): 6 to 22 s each on 4 vCPUs (Intel Xeon), summing to 50 s.", "Our DFT code, r²SCAN+rVV10 single point, 16 runs: from 10 s (4 atoms, 8×8×8 k-mesh) to 55 s (16 atoms, 128 k-points) on 16 vCPUs, summing to 7.8 min.", "phonopy, phonon spectrum and thermal properties from given force constants (2 atoms): 2 s on 4 vCPUs (AMD EPYC).", "phonopy, phonon density of states from given force constants (2 atoms): 2 s on 4 vCPUs (AMD EPYC).", "Together these used 2.1 vCPU-hours."]}}